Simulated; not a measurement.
{"material": "amorphous SiO₂/largely crystalline HfO₂ with an oxide layer of 75% Nb and 25% Al", "family": "dipole layers between amorphous silica and largely crystalline hafnia", "design": {"dopant": "Nb", "codopant": "Al", "share": 25}, "added_cations_1e14_per_cm2": {"Al": 1.81, "Nb": 5.44}, "method": "Learned potentials made this structure. NEP89 quenched the two films, and PET-MAD relaxed them, and then, with every mass set to 25 u, melted the middle of the stack at 5000 K, held it at 3200 K for 4.5 ps, cooled it to 1400 K in 9 ps and then to 100 K, and relaxed it. r²SCAN at 500 eV (PAW, Γ point, dipole correction) then relaxed it for up to 12 steps, towards 0.12 eV/Å. Atoms tagged 0 stayed where the potentials put them, and those tagged 2 moved as one body. The undoped stacks' and crystalline oxides' values were calculated beforehand in the DFT code, with the same PAW files. A threshold shift is the vacuum step of a blank, which is the same stack with a layer of HfO₂, less this stack's.", "check_against_measurements": "This method missed its check: for six elements, differences between mean shifts were 0.32 V off, where 0.25 was allowed and predicting no change gives 0.44. That supports a large change's direction, and not its size. The other quantities are unchecked. Measured with Al alone, in other stacks: +40 mV for each 10¹⁴/cm² (Suarez-Segovia et al., IEEE Electron Device Letters), and +0.12 V for 0.56 nm of its oxide (Zheng et al., IEEE Transactions on Electron Devices, 2022). No measured shift was compared for Nb.", "limits": "There is no silicon channel, gate metal or fixed charge, and the layer was put at the interface by hand. The potentials have no explicit long-range electrostatics. PET-MAD's energies favour large dipoles more than r²SCAN's do, so it probably exaggerates differences between layers. The slab's free faces can set its gap. The melt's height is fixed by an assumed volume for each oxide, which the added thickness mostly repeats.", "note": "This is one small glass. Its step scatters from glass to glass by 0.6 to 1.2 V, depending on the layer, so only the mean of many is a prediction. A state's shares are as the DFT code divides it among the atoms, and another division would give other shares.", "zero_of_the_shifts": "The blank only adds HfO₂ to HfO₂, which should shift nothing, yet its vacuum step lies 0.26 ± 0.05 V from that of the stack with no layer, for an unknown cause. So the zero of these shifts is unsure by about that much, and those from the blank were mostly more negative than the measured ones. This layer's mean shift is negative from the blank and positive from the stack with no layer, so the calculation doesn't show which way it moves a threshold.", "threshold_shift_of_all_cells_V": {"mean": -0.023, "standard_error": 0.067, "cells": 127, "mean_from_the_stack_with_no_layer": 0.238}, "r2SCAN": {"vacuum_step_hafnia_less_silica_eV": -1.201, "slab_gap_eV": 3.036, "highest_filled_state_shares": {"Si": 0.0, "O": 0.94, "Hf": 0.05, "Al": 0.0, "Nb": 0.0}, "lowest_empty_state_shares": {"Si": 0.01, "O": 0.32, "Hf": 0.01, "Al": 0.0, "Nb": 0.65}, "threshold_shift_V": -0.716, "largest_force_left_eV_per_angstrom": 0.107, "dopants": {"Al": {"effective_coordination_number": 3.95, "oxygen_bond_angstrom": 1.772, "share_of_its_oxygens_on_Si": 0.12, "share_of_its_oxygens_on_Hf": 0.75}, "Nb": {"effective_coordination_number": 4.27, "oxygen_bond_angstrom": 1.896, "share_of_its_oxygens_on_Si": 0.3, "share_of_its_oxygens_on_Hf": 0.43}}, "Si_O_Si_bridges": 44, "oxygens_on_one_Si": 8, "O_O_bonds": 0}, "structure_from_the_learned_potentials": {"cell_angstrom": [10.5, 10.5, 29.0], "elements": "Si Si O O Si O Si O O O O O Si O O O Si O O O O Si O O Si O O O O O Si O O O O O O Si O O Si O O O Si O O O O O O Si O Si O O O Si O Si Si O Si Si Si Si Si O Si O Si O O O O Hf O Hf O O Hf O O Hf Hf Hf O Hf Hf O Hf O O O O O O O O Hf Hf O O O Hf Hf O Hf O O O O O Hf O O Hf Hf O O O Hf O O O O O Hf O O O Hf Hf O O O O Hf Hf Hf O O O O Al O Nb Al O O O Nb O O O O Nb O O O O Nb O Nb O O O O O Nb", "tags": "11101100101010010100111100111001100011101110011100100000011110100000011022212222111112112111122221212221221222112112221111211121112221221121212111111111111111111111111111", "positions_angstrom": [[8.6, 9.668, 11.87], [2.178, 7.942, 13.489], [9.598, 8.116, 9.423], [8.092, 8.083, 7.481], [0.018, 2.035, 8.574], [6.822, 2.965, 12.089], [3.524, 4.917, 7.506], [3.116, 3.634, 6.562], [1.405, 9.381, 9.292], [4.098, 6.416, 5.014], [4.129, 2.948, 11.026], [0.769, 2.7, 5.585], [9.593, 7.967, 14.353], [2.774, 8.664, 5.984], [2.64, 6.227, 7.147], [7.392, 1.629, 9.676], [5.498, 5.743, 5.647], [0.632, 7.912, 13.874], [1.29, 6.825, 5.059], [4.812, 10.078, 5.578], [3.66, 8.524, 10.119], [4.673, 3.44, 9.594], [1.539, 2.825, 12.468], [3.061, 0.582, 10.481], [6.309, 0.128, 5.773], [5.06, 5.32, 7.153], [5.143, 7.971, 12.155], [2.675, 6.912, 12.271], [3.524, 4.434, 9.033], [6.863, 2.955, 7.216], [2.055, 2.389, 6.541], [5.034, 2.114, 8.717], [2.772, 9.229, 12.614], [10.346, 6.828, 7.4], [1.585, 2.335, 8.1], [8.13, 5.674, 8.494], [9.931, 10.006, 10.989], [6.938, 1.548, 11.27], [5.535, 0.766, 11.383], [6.619, 6.899, 5.59], [10.331, 9.591, 9.467], [10.046, 0.432, 8.512], [6.409, 6.714, 10.157], [3.594, 10.123, 8.013], [2.75, 7.057, 5.753], [9.267, 1.781, 18.109], [6.092, 4.212, 9.659], [7.414, 8.814, 11.193], [6.418, 1.572, 5.013], [9.166, 7.465, 5.159], [4.296, 2.098, 18.244], [3.431, 10.082, 6.407], [10.021, 4.987, 5.648], [7.791, 7.989, 5.873], [2.642, 0.963, 6.043], [6.151, 4.342, 5.039], [6.517, 0.387, 7.358], [3.624, 8.134, 11.675], [9.734, 3.96, 16.342], [2.944, 9.823, 9.454], [4.033, 1.401, 11.501], [9.66, 3.036, 7.568], [7.208, 5.349, 9.79], [9.029, 7.041, 8.32], [10.364, 6.546, 5.789], [6.956, 3.012, 5.583], [6.589, 1.735, 8.243], [8.534, 3.008, 5.186], [9.867, 3.431, 5.994], [10.356, 2.424, 10.148], [6.56, 7.473, 11.581], [7.341, 9.453, 5.32], [6.09, 7.372, 23.981], [8.482, 9.121, 21.973], [3.283, 0.371, 23.928], [5.433, 3.796, 18.465], [5.761, 2.122, 22.17], [9.899, 0.368, 22.459], [6.09, 0.372, 23.981], [3.233, 9.123, 21.971], [0.349, 7.246, 18.332], [1.875, 7.539, 19.669], [1.968, 3.845, 20.36], [2.966, 2.202, 19.878], [1.166, 3.849, 16.888], [7.234, 9.121, 23.558], [1.214, 5.35, 18.377], [8.348, 1.98, 19.938], [4.648, 7.372, 22.454], [6.668, 6.63, 16.752], [3.174, 9.171, 19.876], [2.398, 9.844, 17.949], [2.395, 4.993, 15.92], [5.761, 5.621, 22.169], [3.232, 2.123, 21.972], [0.841, 0.368, 23.984], [3.232, 5.625, 21.972], [4.526, 3.73, 20.301], [8.531, 3.873, 23.933], [8.34, 5.772, 19.843], [1.986, 5.619, 23.559], [6.09, 3.873, 23.982], [0.511, 9.12, 22.171], [9.082, 6.142, 17.904], [7.235, 5.621, 23.559], [1.986, 2.12, 23.559], [7.117, 0.254, 20.215], [7.235, 2.121, 23.559], [0.84, 3.87, 23.987], [3.281, 3.872, 23.927], [7.161, 7.646, 19.555], [4.313, 7.213, 20.305], [8.482, 2.123, 21.974], [5.443, 7.07, 18.543], [7.202, 3.969, 17.04], [3.282, 7.372, 23.93], [9.898, 7.369, 22.459], [4.649, 3.873, 22.455], [4.887, 9.072, 18.754], [7.405, 4.591, 14.581], [4.1, 5.38, 18.289], [2.764, 5.557, 19.853], [0.51, 5.62, 22.172], [6.505, 5.305, 19.293], [7.494, 9.984, 17.893], [9.923, 9.202, 18.369], [0.51, 2.12, 22.174], [5.676, 0.475, 18.641], [4.911, 10.429, 16.588], [4.014, 7.544, 17.003], [0.842, 7.37, 23.984], [1.987, 9.118, 23.558], [9.898, 3.869, 22.46], [9.638, 7.35, 20.295], [8.531, 7.372, 23.933], [8.531, 0.37, 23.932], [9.736, 0.457, 20.274], [8.362, 9.202, 19.784], [4.65, 0.373, 22.456], [0.598, 0.549, 18.555], [5.76, 9.122, 22.168], [1.903, 0.378, 20.114], [8.482, 5.624, 21.974], [8.891, 8.798, 13.164], [2.698, 6.644, 16.153], [1.77, 2.504, 15.341], [7.74, 4.492, 12.764], [8.504, 2.77, 16.777], [9.429, 3.607, 12.923], [3.101, 7.743, 14.796], [7.112, 6.372, 12.644], [1.987, 1.274, 14.077], [9.101, 6.502, 14.808], [8.092, 1.374, 15.773], [8.101, 0.733, 12.083], [0.249, 0.841, 13.324], [8.041, 5.604, 16.22], [0.162, 0.396, 16.546], [8.28, 4.926, 10.907], [2.47, 10.283, 15.114], [9.075, 8.854, 15.604], [3.472, 9.372, 16.463], [6.742, 2.283, 18.828], [10.434, 2.267, 12.065], [3.6, 1.376, 13.054], [9.094, 3.897, 20.198], [1.55, 2.316, 18.235], [1.31, 7.578, 16.705], [4.412, 0.471, 20.308], [8.884, 10.403, 16.596]]}, "structure_after_r2SCAN": {"cell_angstrom": [10.5, 10.5, 29.0], "elements": "Si Si O O Si O Si O O O O O Si O O O Si O O O O Si O O Si O O O O O Si O O O O O O Si O O Si O O O Si O O O O O O Si O Si O O O Si O Si Si O Si Si Si Si Si O Si O Si O O O O Hf O Hf O O Hf O O Hf Hf Hf O Hf Hf O Hf O O O O O O O O Hf Hf O O O Hf Hf O Hf O O O O O Hf O O Hf Hf O O O Hf O O O O O Hf O O O Hf Hf O O O O Hf Hf Hf O O O O Al O Nb Al O O O Nb O O O O Nb O O O O Nb O Nb O O O O O Nb", "tags": "11101100101010010100111100111001100011101110011100100000011110100000011022212222111112112111122221212221221222112112221111211121112221221121212111111111111111111111111111", "positions_angstrom": [[8.747, 9.686, 11.936], [2.42, 7.948, 13.574], [9.624, 8.129, 9.407], [8.092, 8.083, 7.481], [0.026, 2.033, 8.581], [6.917, 2.957, 12.138], [3.524, 4.917, 7.506], [3.116, 3.634, 6.562], [1.456, 9.387, 9.312], [4.098, 6.416, 5.014], [4.192, 2.951, 11.037], [0.769, 2.7, 5.585], [9.837, 8.02, 14.419], [2.774, 8.664, 5.984], [2.64, 6.227, 7.147], [7.416, 1.645, 9.671], [5.498, 5.743, 5.647], [0.881, 7.947, 13.974], [1.29, 6.825, 5.059], [4.812, 10.078, 5.578], [3.726, 8.526, 10.141], [4.693, 3.458, 9.598], [1.661, 2.838, 12.455], [3.143, 0.572, 10.509], [6.309, 0.128, 5.773], [5.06, 5.32, 7.153], [5.289, 8.025, 12.177], [2.872, 6.917, 12.345], [3.526, 4.434, 9.034], [6.863, 2.955, 7.216], [2.055, 2.389, 6.541], [5.046, 2.127, 8.722], [2.948, 9.24, 12.67], [10.346, 6.828, 7.4], [1.585, 2.335, 8.1], [8.13, 5.674, 8.494], [10.044, 10.01, 11.006], [7.025, 1.56, 11.288], [5.623, 0.772, 11.401], [6.619, 6.899, 5.59], [10.377, 9.591, 9.465], [10.071, 0.422, 8.504], [6.519, 6.732, 10.222], [3.594, 10.123, 8.013], [2.75, 7.057, 5.753], [9.663, 1.815, 18.222], [6.093, 4.255, 9.666], [7.583, 8.798, 11.288], [6.418, 1.572, 5.013], [9.166, 7.465, 5.159], [4.698, 2.154, 18.364], [3.431, 10.082, 6.407], [10.021, 4.987, 5.648], [7.791, 7.989, 5.873], [2.642, 0.963, 6.043], [6.151, 4.342, 5.039], [6.517, 0.387, 7.358], [3.767, 8.153, 11.703], [10.07, 4.032, 16.483], [2.996, 9.82, 9.477], [4.121, 1.407, 11.52], [9.66, 3.036, 7.568], [7.254, 5.343, 9.822], [9.029, 7.041, 8.32], [10.364, 6.546, 5.789], [6.956, 3.012, 5.583], [6.589, 1.735, 8.243], [8.534, 3.008, 5.186], [9.867, 3.431, 5.994], [10.403, 2.396, 10.161], [6.702, 7.473, 11.649], [7.341, 9.453, 5.32], [6.503, 7.426, 24.103], [8.895, 9.175, 22.096], [3.695, 0.425, 24.05], [5.821, 3.858, 18.572], [6.174, 2.176, 22.292], [10.312, 0.422, 22.581], [6.502, 0.426, 24.103], [3.646, 9.177, 22.094], [0.735, 7.288, 18.456], [2.271, 7.6, 19.783], [2.377, 3.9, 20.47], [3.374, 2.259, 20.003], [1.52, 3.906, 17.021], [7.646, 9.175, 23.68], [1.581, 5.398, 18.509], [8.75, 2.033, 20.061], [5.061, 7.426, 22.576], [7.042, 6.65, 16.87], [3.574, 9.223, 19.996], [2.781, 9.882, 18.074], [2.764, 5.03, 16.06], [6.174, 5.675, 22.291], [3.645, 2.177, 22.094], [1.253, 0.422, 24.106], [3.645, 5.679, 22.094], [4.935, 3.789, 20.418], [8.943, 3.927, 24.055], [8.733, 5.826, 19.952], [2.398, 5.673, 23.681], [6.502, 3.927, 24.105], [0.923, 9.174, 22.293], [9.452, 6.203, 18.002], [7.648, 5.675, 23.681], [2.398, 2.173, 23.681], [7.518, 0.315, 20.344], [7.647, 2.175, 23.682], [1.253, 3.924, 24.109], [3.693, 3.926, 24.049], [7.559, 7.7, 19.664], [4.709, 7.258, 20.42], [8.895, 2.177, 22.097], [5.839, 7.137, 18.649], [7.556, 3.996, 17.119], [3.695, 7.426, 24.052], [10.31, 7.423, 22.581], [5.062, 3.927, 22.577], [5.299, 9.126, 18.904], [7.702, 4.612, 14.648], [4.49, 5.449, 18.399], [3.168, 5.618, 19.979], [0.923, 5.674, 22.294], [6.902, 5.356, 19.407], [7.877, 10.032, 18.028], [10.303, 9.263, 18.472], [0.922, 2.174, 22.296], [6.075, 0.531, 18.774], [5.242, 10.468, 16.703], [4.397, 7.627, 17.072], [1.254, 7.423, 24.106], [2.399, 9.172, 23.68], [10.31, 3.923, 22.582], [10.038, 7.406, 20.406], [8.944, 7.426, 24.056], [8.944, 0.424, 24.054], [10.142, 0.512, 20.393], [8.76, 9.254, 19.91], [5.062, 0.427, 22.578], [1.008, 0.599, 18.672], [6.173, 9.176, 22.29], [2.307, 0.434, 20.232], [8.895, 5.678, 22.096], [9.122, 8.857, 13.24], [3.078, 6.692, 16.256], [1.947, 2.571, 15.376], [7.872, 4.484, 12.81], [8.868, 2.802, 16.912], [9.556, 3.584, 12.902], [3.383, 7.764, 14.854], [7.259, 6.385, 12.714], [2.144, 1.293, 14.154], [9.36, 6.542, 14.853], [8.492, 1.408, 15.909], [8.206, 0.743, 12.087], [0.419, 0.842, 13.39], [8.402, 5.618, 16.308], [0.559, 0.411, 16.654], [8.326, 4.88, 10.92], [2.775, 10.354, 15.194], [9.398, 8.897, 15.695], [3.796, 9.441, 16.536], [7.151, 2.353, 18.945], [10.571, 2.236, 12.084], [3.714, 1.4, 13.078], [9.484, 3.952, 20.299], [1.955, 2.365, 18.334], [1.696, 7.62, 16.83], [4.816, 0.533, 20.43], [9.276, 10.432, 16.727]]}, "run_times": ["melt and quench of 2 cells with the learned potential PET-MAD, 64 runs (170 atoms): 2,141 to 6,332 s each on 4 vCPUs (AMD EPYC, Intel Xeon).", "r²SCAN relaxation, 128 runs (170 atoms): 119 to 1,205 s each on 16 vCPUs (AMD EPYC, Intel Xeon).", "HSE06 single point, 4 runs (170 atoms): 407 to 812 s each on 16 vCPUs (AMD EPYC)."]}